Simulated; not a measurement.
{"formula": "LaTaCo", "space_group": "P4/nmm", "property": "electric field gradients and quadrupole couplings", "method": {"name": "r²SCAN", "program": "dft", "known_error": "In our tests on 74 crystals, 83 quadrupole couplings of various elements lay typically 10% from the measured ones, and within 25% four times in five, though small ones can be far off."}, "notes": ["The gradients are for atoms at rest. Vzz is the tensor's principal value of largest size. A coupling is the size of eQVzz/h, for the isotope's tabulated quadrupole moment Q (Stone, IAEA, INDC(NDS)-0833, 2021).", "Spin–orbit coupling is left out, which can move the gradients at and beside Ta. In our tests it moved some heavy elements' by next to nothing, and Bi's in Bi₂Se₃ by over half.", "The remaining notes are on the crystal's structure and ground state.", "r²SCAN puts the magnetic metals Cr, Fe and Co too low in energy beside many of their compounds, so one that has been made can seem unstable, most of all where that element is among its competing phases."], "caution": "Some of these results are doubtful; see the notes after them.", "structure": {"origin_choice": 2, "cell": {"a": 4.391, "c": 6.516}, "sites": [["La", "2c", 0.25, 0.25, 0.3856], ["Ta", "2a", 0.75, 0.25, 0], ["Co", "2c", 0.25, 0.25, 0.8262]], "relaxed_in": "r²SCAN", "starting_structure": "a calculated one from the Alexandria database"}, "values": {"sites": {"La": {"Vzz_1e21_V_per_m2": -3.83, "asymmetry": 0.0, "isotope": "139La", "quadrupole_coupling_size_MHz": 19.1, "highest_NQR_line_MHz": 4.09}, "Ta": {"Vzz_1e21_V_per_m2": 20.8, "asymmetry": 0.0, "isotope": "181Ta", "quadrupole_coupling_size_MHz": 1593, "highest_NQR_line_MHz": 341}, "Co": {"Vzz_1e21_V_per_m2": -2.93, "asymmetry": 0.0, "Vzz_axis": "along c", "isotope": "59Co", "quadrupole_coupling_size_MHz": 29.8, "highest_NQR_line_MHz": 6.38}}}, "ground_state": {"method": "r²SCAN", "program": "dft", "energy_above_hull_meV_per_atom": 106, "magnetic_order": "none"}, "notes_on_the_results": {"notes": ["By Löwdin's projections, Co's d orbitals hold 7.87 electrons, and dxy + dx²−y² − (dxz + dyz)/2 − dz² is −0.17, with z along the axis of Vzz. These counts move charge from anions to cations, so they compare only between sites with like neighbours, and to about 0.03 electron. A positive imbalance makes Vzz more positive, but uneven p orbitals, which aren't counted, often outweigh it.", "At La and Ta, a coarser mesh of k-points may change the gradient by up to a quarter, or by 0.04 × 10²¹ V/m² where it is small."]}, "run_times": {"this_property": ["r²SCAN single point with electric field gradients (6 atoms, 3,042 k-points): 25 s on 16 vCPUs (Intel Xeon).", "r²SCAN single point with electric field gradients (6 atoms, 1,400 k-points): 35 s on 4 vCPUs (Intel Xeon).", "r²SCAN single point (6 atoms, 720 k-points): 35 s on 4 vCPUs (Intel Xeon).", "Together these used 11 vCPU-minutes."]}}